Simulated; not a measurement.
{"formula": "Zr2Ru5AlB2", "space_group": "P4/mbm", "property": "plasma frequency and Fermi velocity", "method": {"name": "r²SCAN", "program": "The DFT code and BoltzTraP2 26.3.1", "known_error": "In our tests on 28 metals, its plasma frequencies missed the measured ones by 13% in the median and were mostly too high, most of all in the magnets Fe and FeSn, at 1.7 and 2.6 times the measured."}, "notes": ["BoltzTraP2 interpolated the bands from 220 irreducible k-points. The sums over the Fermi surface are at 300 K, without spin–orbit coupling. The plasma frequency is Drude's, unscreened. All electrons are taken to have one mean free path λ, which isn't calculated. Correlations that make electrons heavier are left out."], "values": {"plasma_frequency_eV": 3.47, "rms_fermi_velocity_1e5_m_per_s": 3.34, "resistivity_times_mean_free_path_1e-16_ohm_m2": 15.8, "lowest_plasma_frequency_eV": 2.6, "highest_plasma_frequency_eV": 4.76, "resistivity_times_mean_free_path_along_best_axis_1e-16_ohm_m2": 9.59, "resistivity_times_mean_free_path_along_worst_axis_1e-16_ohm_m2": 23.4}, "structure": {"cell": {"a": 9.322, "c": 3.063}, "sites": [["Zr", "4g", 0.1754, 0.6754, 0], ["Ru", "2c", 0, 0.5, 0.5], ["Ru", "8j", 0.0705, 0.2154, 0.5], ["Al", "2a", 0, 0, 0], ["B", "4g", 0.3755, 0.8755, 0]], "relaxed_in": "r²SCAN", "starting_structure": "a calculated one from the Alexandria database"}, "ground_state": {"method": "r²SCAN", "program": "dft", "energy_above_hull_meV_per_atom": 0, "magnetic_order": "none"}, "notes_on_the_results": {"notes": ["The plasma frequency is 2.60 eV in the ab plane and 4.76 along c, with a root mean square of 3.47. On their own k-mesh, these sums have 0.55 states per eV and atom at the Fermi level.", "The resistivity times λ is 23.4 × 10⁻¹⁶ Ω m² in the ab plane and 9.59 along c, with a harmonic mean of 15.8."]}, "run_times": {"this_property": ["r²SCAN single point with band energies, 5 runs (20 atoms, 162 k-points): from 8 s (bands at 45 k-points) to 42 s (bands at 320 k-points) on 16 vCPUs (AMD EPYC), summing to 2.1 min.", "BoltzTraP2, band interpolation and Boltzmann transport, 3 runs (20 atoms): from 4 s (13 bands, 45 irreducible k-points) to 5 s (15 bands, 96 irreducible k-points) on 4 vCPUs (AMD EPYC), summing to 13 s.", "Together these used 34 vCPU-minutes."]}}